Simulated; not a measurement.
{"formula": "C16H16BClFeO3", "space_group": "P-1", "property": "orbital make-up of the electronic states", "method": {"name": "r²SCAN+rVV10, with Löwdin's projections of the states", "program": "our DFT code", "known_error": "In our tests on 61 crystals, our DFT code and VASP agreed within 0.05 eV on a centre and 1 point on a share nine times in ten, but another choice of orbitals often changes a share by 10 to 60% of itself, and typically moves a centre by 0.1 eV, or by 0.3 for an early metal's d and 0.7 for a metal's p."}, "notes": ["Our DFT code projects the states on free atoms' orbitals, made orthogonal by Löwdin's method, and our own script averages over energy, so counts and shares are approximate.", "A shell's centre is the mean energy of the middle 80% of its filled states, over all its element's atoms, and its marks are the means around their 10% and 90% points. Its count includes its share of the bonds, so a formally empty shell has one too.", "What a shell has below the lowest energy that is counted, as in the 2s bands of N, O and F, is left out, so its count can be short.", "Energies are from the valence-band top, and states are counted down to −12 eV. A shell may have gaps between its marks, so its centre is a mean and needn't be a level. Weight in a distant band can pull a mark far out, and the centre too.", "The shares of the highest filled and the lowest empty state are means over any states that are degenerate with them. Those within 0.3 eV can differ, since a flatter band nearby can outweigh that state.", "The rest of the states lies in shells that aren't named, such as most elements' outer s, or in no orbital, as between the atoms. Most metals' empty p shells aren't projected on, so their neighbours' counts and shares take in part of that weight.", "The remaining notes are on the crystal's structure and ground state.", "In a crystal of molecules, the gap in r²SCAN+rVV10 was typically 35 to 45% narrower than by G₀W₀ in our tests."], "values": {"filled_shells": {"Fe 3d": {"electrons_per_atom": 6.8, "centre_eV": -1.31, "lower_mark_eV": -5.4, "upper_mark_eV": -0.1}, "H 1s": {"electrons_per_atom": 0.7, "centre_eV": -5.23, "lower_mark_eV": -8.9, "upper_mark_eV": -2.9}, "B 2p": {"electrons_per_atom": 1.5, "centre_eV": -3.84, "lower_mark_eV": -7.5, "upper_mark_eV": -1.0}, "C 2p": {"electrons_per_atom": 2.8, "centre_eV": -4.62, "lower_mark_eV": -8.4, "upper_mark_eV": -1.1}, "O 2p": {"electrons_per_atom": 4.4, "centre_eV": -5.45, "lower_mark_eV": -8.7, "upper_mark_eV": -1.8}, "Cl 3p": {"electrons_per_atom": 5.3, "centre_eV": -2.89, "lower_mark_eV": -5.9, "upper_mark_eV": -1.3}}, "shares_within_0.3_eV_of_the_valence_band_top_percent": {"C 2p": 42, "Fe 3d": 40, "O 2p": 10, "Cl 3p": 3, "H 1s": 2, "B 2p": 1, "the rest": 3}, "shares_within_0.3_eV_of_the_conduction_band_bottom_percent": {"Fe 3d": 38, "C 2p": 35, "O 2p": 6, "B 2p": 2, "H 1s": 1, "the rest": 17}, "shares_of_the_highest_filled_state_percent": {"C 2p": 70, "Cl 3p": 8, "Fe 3d": 7, "O 2p": 7, "H 1s": 5, "the rest": 3}, "shares_of_the_lowest_empty_state_percent": {"Fe 3d": 40, "C 2p": 33, "O 2p": 4, "B 2p": 1, "H 1s": 1, "the rest": 19}}, "structure": {"cell": {"a": 7.696, "b": 7.986, "c": 13.234, "alpha": 81.19, "beta": 80.35, "gamma": 75.09}, "sites": [["Fe", "2i", 0.2314, 0.4749, 0.1764], ["H", "2i", 0.0054, 0.8873, 0.9221], ["H", "2i", 0.0053, 0.7743, 0.5499], ["H", "2i", 0.052, 0.7639, 0.2876], ["H", "2i", 0.1961, 0.9547, 0.9452], ["H", "2i", 0.1701, 0.844, 0.4554], ["H", "2i", 0.2158, 0.7375, 0.9226], ["H", "2i", 0.161, 0.4514, 0.397], ["H", "2i", 0.2304, 0.6474, 0.5376], ["H", "2i", 0.3135, 0.1331, 0.8056], ["H", "2i", 0.3066, 0.0553, 0.4933], ["H", "2i", 0.3145, 0.3845, 0.6396], ["H", "2i", 0.322, 0.8081, 0.1348], ["H", "2i", 0.4177, 0.2922, 0.5239], ["H", "2i", 0.4055, 0.4781, 0.8519], ["H", "2i", 0.4678, 0.754, 0.3664], ["H", "2i", 0.5057, 0.7022, 0.6923], ["B", "2i", 0.1096, 0.288, 0.2365], ["C", "2i", 0.0435, 0.5701, 0.1145], ["C", "2i", 0.1514, 0.8741, 0.9003], ["C", "2i", 0.1527, 0.8387, 0.7149], ["C", "2i", 0.1473, 0.7813, 0.5339], ["C", "2i", 0.1963, 0.926, 0.7872], ["C", "2i", 0.1924, 0.8809, 0.6091], ["C", "2i", 0.1811, 0.6719, 0.2728], ["C", "2i", 0.2379, 0.5058, 0.3297], ["C", "2i", 0.2792, 0.0633, 0.7504], ["C", "2i", 0.2753, 0.0198, 0.5757], ["C", "2i", 0.3174, 0.1137, 0.6449], ["C", "2i", 0.3239, 0.6959, 0.1918], ["C", "2i", 0.3433, 0.3354, 0.0853], ["C", "2i", 0.3998, 0.267, 0.608], ["C", "2i", 0.4151, 0.4261, 0.2839], ["C", "2i", 0.4674, 0.5446, 0.1989], ["O", "2i", 0.0723, 0.6999, 0.7518], ["O", "2i", 0.0858, 0.3658, 0.9234], ["O", "2i", 0.4212, 0.238, 0.0279], ["Cl", "2i", 0.2467, 0.0773, 0.2825]], "relaxed_in": "r²SCAN+rVV10", "starting_structure": "a measured one from the Crystallography Open Database"}, "ground_state": {"method": "r²SCAN+rVV10", "program": "our DFT code", "energy_above_hull_meV_per_atom": 223, "magnetic_order": "none"}, "notes_on_the_results": {"notes": ["The remaining notes are on the crystal's structure and ground state.", "Its volume ends 7% smaller than in the measured structure from which it began. The calculation leaves out thermal and zero-point expansion."]}, "run_times": {"this_property": ["Our DFT code, r²SCAN+rVV10 single point with density of states (76 atoms, 48 k-points, 320-point k-mesh for the density of states): 4.2 min on 16 vCPUs (AMD EPYC)."]}}